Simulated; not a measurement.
{"formula": "TiIrPtGa", "space_group": "I-4m2", "property": "Mössbauer parameters", "of": {"nucleus": "193Ir"}, "method": {"name": "r²SCAN", "program": "dft", "known_error": "These runs use's own PAW data, which differ from the ground state's."}, "notes": ["Spin–orbit coupling is left out, which can move the gradients at and beside Ir and Pt. In our tests it moved some heavy elements' by next to nothing, and Bi's in Bi₂Se₃ by over half."], "values": {"sites": {"Ir": {"isomer_shift_mm_per_s": -0.07, "quadrupole_splitting_mm_per_s": -0.66, "Vzz_1e21_V_per_m2": -4.3, "asymmetry": 0, "Vzz_axis": "along c"}}}, "structure": {"cell": {"a": 3.978, "c": 7.369}, "sites": [["Ti", "2a", 0, 0, 0], ["Ir", "2c", 0, 0.5, 0.25], ["Pt", "2d", 0, 0.5, 0.75], ["Ga", "2b", 0, 0, 0.5]], "relaxed_in": "r²SCAN", "starting_structure": "a calculated one from the Alexandria database"}, "ground_state": {"method": "r²SCAN", "program": "dft", "energy_above_hull_meV_per_atom": 0, "magnetic_order": "none"}, "notes_on_the_results": {"notes": ["The parameters are for atoms at rest. Velocities are for the γ ray of 73 keV. The splitting has the sign of eQVzz, for the ground level's tabulated quadrupole moment Q of +751 mb (Stone, IAEA, INDC(NDS)-0833, 2021).", "By Löwdin's projections in the DFT code, Ir's d orbitals hold 8.06 electrons, and dxy + dx²−y² − (dxz + dyz)/2 − dz² is −0.08, with z along the axis of Vzz. These counts move charge from anions to cations, so they compare only between sites with like neighbours, and to about 0.03 electron. A positive imbalance makes Vzz more positive, but uneven p orbitals, which aren't counted, often outweigh it.", "The isomer shift is against Ir metal, from the density at the nucleus by a straight line that is fitted to the measured shifts of 7 sites. So few sites make the known error itself unsure, and five of them are complex ions, which we calculated in salts of our own choice."]}, "run_times": {"this_property": ["r²SCAN single point with electric field gradients (4 atoms, 18,000 k-points): 2.5 min on 4 vCPUs (Intel Xeon).", "r²SCAN single point with electric field gradients on a coarser k-mesh as a check (4 atoms, 6,912 k-points): 51 s on 4 vCPUs (Intel Xeon).", "r²SCAN single point (4 atoms, 3,456 k-points): 34 s on 4 vCPUs (AMD EPYC).", "Together these used 16 vCPU-minutes."]}}